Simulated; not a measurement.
{"formula": "Bi4SiSe7", "space_group": "P-3m1", "property": "point defect", "of": {"defect": "Se vacancy", "site": ["Se", "2d", "1/3", "2/3", 0.655]}, "method": {"name": "DD-RSH-CAM supercell at one k-point, with the atoms held where r²SCAN+rVV10 left them after a search in PBEsol, and corrected for its size", "program": "VASP 6.6.1, with our DFT code for the band gap and the permittivities, our DFT code for the step to the valence-band top, and pydefect 0.10.1 for the correction", "known_error": "Seven anion vacancies' levels were 0.2 eV from measured ones on average. Any check of this hybrid's levels against measurement, here or in the notes, used r²SCAN's step from the supercell's highest filled level to the valence-band top. None was repeated with the hybrid's own step, which is used here. That step is calculated in our DFT code, and is taken to be the same in VASP."}, "notes": ["The remaining notes are on the crystal's structure and ground state.", "The ground state's two gaps alone don't show whether spin–orbit coupling has inverted the bands.", "Without spin–orbit coupling, the gap in r²SCAN+rVV10 of a compound of Pb, Bi or Po can be far wider than the real one, as it is in PbTe and Bi₂Te₃.", "With spin–orbit coupling a gap in r²SCAN+rVV10 is usually too narrow, unless the bands are inverted, so it needn't be nearer the real one than the gap without."], "caution": "Some of these results are doubtful; see the notes after them.", "structure": {"cell": {"a": 4.093, "c": 22.798}, "sites": [["Bi", "2d", "1/3", "2/3", 0.152], ["Bi", "2d", "1/3", "2/3", 0.4143], ["Si", "1a", 0, 0, 0], ["Se", "1b", 0, 0, 0.5], ["Se", "2c", 0, 0, 0.2214], ["Se", "2d", "1/3", "2/3", 0.655], ["Se", "2d", "1/3", "2/3", 0.9355]], "relaxed_in": "r²SCAN+rVV10", "starting_structure": "a calculated one from the Alexandria database"}, "values": {"host_band_gap_eV": 0.67, "stable_charges": [2, 0], "transition_levels": [{"charges": "+2/0", "above_valence_band_eV": 0.5, "below_conduction_band_eV": 0.17}]}, "ground_state": {"method": "r²SCAN+rVV10", "program": "our DFT code", "energy_above_hull_meV_per_atom": 112, "magnetic_order": "none"}, "notes_on_the_results": {"notes": ["By its imaginary polar vibration the perfect crystal would distort at 0 K, and these numbers are for the undistorted form.", "Charges from +2 to −2 were calculated, in a supercell of 84 atoms whose images lie 10.8 Å apart. There, at one mean-value k-point, away from Γ, VASP relaxed 16 defect structures with PBEsol, and then, with r²SCAN+rVV10, the best at each charge that the defect held. A relaxation stops, often at its first step in the second functional, once it is predicted to gain under 4 meV more in the first or 8 meV in the second, and that gain is counted. One that runs out of steps may have up to 50 meV left. The size correction (after Kumagai and Oba) uses a static permittivity taken as 17 to over 200 by axis. In our DFT code's perturbation theory with r²SCAN a polar vibration is imaginary, at 87i cm⁻¹, so the crystal has no static permittivity of its own, and that vibration is taken as real and very soft. Of three sites it is on the one that is lowest at a charge of 0, by 0.25 and 0.51 eV in PBEsol. Its other charges were started only there, and on another site its levels may differ. Of the four sites that Se has, only three were calculated.", "VASP then ran DD-RSH-CAM on three of the defect's structures and on the perfect cell, with the atoms held. Those are the states that were stable in r²SCAN or might become so, and the hybrid hasn't tested any other charge. The valence-band top is the perfect cell's highest level, moved by DD-RSH-CAM's own step from its k-point to the true top, and the gap of 0.7 eV is DD-RSH-CAM's by our DFT code. These values leave out spin–orbit coupling, which narrows the ground state's gap by 0.49 eV. The step from the perfect cell's highest filled level to the valence-band top is 0.12 eV, by two DD-RSH-CAM runs in our DFT code on r²SCAN+rVV10's structures: the perfect supercell at its one k-point, and the crystal's own cell on a k-mesh. Having only one k-point shifts that level, usually downwards through the exact exchange, and counting the step from it cancels that error. DD-RSH-CAM's share of exact exchange falls from 100% at short range to 5% at long range, which is the inverse of the crystal's electronic permittivity, and is half way between at 0.4 Å.", "As the Fermi level rises through the gap, the defect's charge goes from +2 to 0. (+2/0) lies 0.50 eV above the valence-band top and 0.17 eV below the conduction-band bottom. It takes more than one electron at once (negative U), and there the charge +1 lies 0.12 eV higher. No negative state was found to be stable in the gap.", "Counting from the valence-band top, the study from r²SCAN+rVV10's energies, in HSE06's gap of 0.8 eV, has (+2/0) at 0.35 eV. That puts (+2/0) 0.45 eV below HSE06's conduction-band bottom. Not all of that study's levels are settled.", "At a charge of 0, its 3 nearest Bi (at first 2.84 Å away) move about 0.15 Å inwards. At a charge of +2, its 3 nearest Bi (at first 2.84 Å away) move about 0.15 Å outwards.", "At a charge of +2 a carrier has a wide orbital, which in so small a cell gains up to 0.08 eV too much by exchange with itself, so it may be bound that much less."]}, "run_times": {"this_property": ["Our DFT code, r²SCAN DFPT permittivity and Born charges with their ground state (12 atoms, 144 k-points, 441-point k-mesh for the density and further k-points of its own for the field's response): 78 s on 16 vCPUs (AMD EPYC).", "Our DFT code, RPA@r²SCAN dielectric matrix at one q-point with its ground state (12 atoms, 4 k-points, 1,379 empty bands, 150 eV screening cutoff): 32 s on 16 vCPUs (AMD EPYC).", "Our DFT code, DD-RSH-CAM single point (12 atoms, 98 k-points): 2.8 min on 16 vCPUs (AMD EPYC).", "Our DFT code, DD-RSH-CAM's screened stand-in single point with band energies (12 atoms, 98 k-points, bands at 5 k-points): 4.2 min on 16 vCPUs (AMD EPYC).", "Our DFT code, r²SCAN single point, 2 runs (12 atoms): 6 s (36 k-points) and 10 s (144 k-points) on 4 vCPUs (AMD EPYC).", "Our DFT code, r²SCAN single point with band energies (12 atoms, 144 k-points, bands at 72 k-points): 12 s on 16 vCPUs (AMD EPYC).", "Our DFT code, r²SCAN single point with band energies, 2 runs (12 atoms, 144 k-points): 12 s (bands at 12 k-points) and 13 s (bands at 20 k-points) on 4 vCPUs (AMD EPYC).", "Our DFT code, HSE06 single point with band energies (12 atoms, 98 k-points, bands at 5 k-points): 4.4 min on 16 vCPUs (AMD EPYC).", "Our DFT code, r²SCAN single point with band energies (12 atoms, 98 k-points, bands at 4 k-points): 14 s on 4 vCPUs (AMD EPYC).", "Our DFT code, r²SCAN DFPT Γ-point phonons, permittivity and Born charges with their ground state (12 atoms, 144 k-points, 441-point k-mesh for the density and further k-points of its own for the field's response): 2.2 min on 16 vCPUs (AMD EPYC).", "pydefect, finite-size charge corrections, 15 runs: 3 to 4 s each on 4 vCPUs, summing to 49 s.", "Our DFT code, DD-RSH-CAM single point of the perfect supercell for the step to the valence-band top (84 atoms, 1 k-point): 85 s on 16 vCPUs (Intel Xeon).", "Our DFT code, DD-RSH-CAM single point with band edges for the step to the valence-band top (12 atoms, 98 k-points): 37 s on 16 vCPUs (Intel Xeon).", "Its runs, timed or not, include those on the perfect crystal, and the semilocal search for the defect's structures."]}}